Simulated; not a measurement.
{"step": "Ru(EtCp)(dmpd)* → Ru(CH3C(CH2)CHC(CH2)CH2)(EtCp)* + H*", "covered_by": "H*, 20 in the cell, or 11.8 a nm²", "abbreviations": {"dmpd": "2,4-dimethylpentadienyl, C7H11", "EtCp": "ethylcyclopentadienyl, C7H9"}, "face": "Ru(10-15)", "about": "Part of a network of reactions for the thermal atomic layer deposition of Ru on itself. The slab was cut from the crystal at rev-vdW-DF2's lattice (a = 2.711, c = 4.276 Å), and is 7.2 Å thick, with its lowest 50% of atoms held. It has narrow (0001) terraces, between steps of both close-packed sorts. In rev-vdW-DF2's tests of this slab with Cl, CO and an adatom, a finer k-mesh than the energies' moved an energy of adsorption by up to 0.01 eV (0.6%), a wider cell (where the site was the same) by 0.01 eV (0.6%), and more held layers by 0.13 eV (7.0%), where the percentages are of those energies' mean size.", "method": "Plane-wave PAW DFT in our DFT code. rev-vdW-DF2 made the structures and vibrations, from starts that learned potentials proposed, and r²SCAN+rVV10, optB88-vdW and RPBE are single points on those structures. optB88-vdW is close kin to rev-vdW-DF2, so their agreement shows little. RPBE has no dispersion, so it binds large fragments too weakly, to the slab and to each other. A star marks what is adsorbed. Energies are electronic, with no zero-point energy unless they say so. PET-MAD ran with D3 dispersion. The slab is Ru100, with its lowest 50 atoms held, in a cell of 1.69 nm² by 25 Å, with a dipole correction. Its k-mesh is 2×2 shifted for structures and 2×2 shifted for energies, which are extrapolated from a Gaussian smearing of 0.2 eV. Each energy had a search for lower electronic states. rev-vdW-DF2's also tested for a magnet, and the other methods have spin only where it found one. In a bond or a structure the slab's atoms are marked (s) and the layer's (l), and z is from the slab's highest atom under the layer alone. Atoms count as bonded within 1.22 times the sum of their covalent radii plus 0.1 Å, and hollows of different stacking aren't told apart. Wavenumbers are with the slab held still, so by the reduced mass the stretch of a bond to one of its atoms is too low, by up to about half where that atom is much the lighter. The layer is held still too, so the stretch of a heavy atom's bond to one of its light atoms can be several times too low. The layer's copies are spectators, and whatever the equation names is added to them. Every structure has that same count, which stay whole on the slab but are arranged anew, and its energy is taken against the layer alone, as its own search arranged it, which needn't be the lowest way. What is added can squeeze the spectators into the rest of a small cell, which can cost more than on a wide face at this coverage. Only a metal atom that is added, bare or in a complex, may bond to spectators, and not if one of its ligands is their like. Any other bond to one counts as another species, and so as another step. Whether such a layer would form, or last at a process's temperature, isn't tested here. Each reactant and product is at its lowest found, in a cell of its own with the whole layer. But Ru(EtCp)(dmpd)* was sought by landing the free molecule, so a lower form may lie behind a barrier. A path may pass through such a form, and the values still count from the given one.", "the_layer_alone_in_rev-vdW-DF2": {"copies_by_their_bonds": {"H to 3 Ru": 10, "H to 2 Ru": 10}}, "search": "The learned potential PET-MAD began 18 scans and 40 guesses with the bonds half made, tried tops in 64 further arrangements of the spectators, and refined the lowest. A further search put DFT's top on the clean face among the spectators. Another search began from a low pose of Ru(EtCp)(dmpd)* that DFT had relaxed. DFT tried only the lowest few paths, and a lower one may exist. Moves between sites, of the spectators too, are taken to be faster than the step.", "known_errors": ["Against 15 barriers of small molecules on Ru, Rh, Ir and NiAl, derived from measurements (three are those of functionals that match molecular beams, one of them RPBE), the mean absolute error was 0.41 eV (46% of the mean size) in rev-vdW-DF2, 0.50 (55%) in r²SCAN+rVV10, 0.35 (39%) in optB88-vdW and 0.16 (18%) in RPBE. On average rev-vdW-DF2 put the 7 from the gas 0.56 eV (77%) too low, the 5 splittings on the surface 0.29 eV (31%) too low and the 3 recombinations 0.28 eV (22%) too high. In rev-vdW-DF2, 29 differences between them of over 0.2 eV (0.87 on average) were 58% off, and 86% had the right sign. So rev-vdW-DF2 missed our pass mark (0.2 eV and 25%, with differences under 50% off and 85% right in sign). RPBE met it. Trends between faces are barely tested. No measured case had a halogen, a precursor or a large ligand, or was on Mo or a silicide.", "In all 26 whole reactions that were checked against tabulated enthalpies (of metal halides, carbonyls and RuO₄), all four methods put the way from the gaseous precursor to the film too far uphill, by a mean 1.6 to 1.9 eV a molecule (47% to 57% of the mean size). Their spread doesn't show this error, and how it's shared among the steps is unknown.", "That check is of clean faces. Among spectators only two values were checked, water's binding among O on Ru and CO's barrier to burning among O on Rh (with 0.44 of a layer, against the measured 0.5), and the mean absolute error was 0.18 eV (20% of the mean size) in rev-vdW-DF2, 0.33 (37%) in r²SCAN+rVV10, 0.18 (21%) in optB88-vdW and 0.27 (30%) in RPBE. These are too few for a pass.", "A lower arrangement may exist. A fragment that is no step's reactant has seldom had such a start.", "Of 161 random states and tops on covered faces, a search twice as long from another seed found one lower by over 0.1 eV for 29 (18%), by 1.12 eV at most, and only a higher one for 25. It found one for 1 of the 2 that had none.", "In 14 random cases with no spin in the narrower cells, VASP's r²SCAN+rVV10 gave the saddles' heights over their two ends within 0.008 eV of this program's on average (1.0% of their mean size), and 0.04 eV at worst."], "outcome": "The top is a saddle that was converged on DFT's forces, with a negative curvature along its mode. DFT relaxations from its two sides gave the structures before and after it. Those could stop at 0.05 eV/Å, so either may be a shelf and no true minimum.", "top_above_the_reactants_eV": {"covered": {"rev-vdW-DF2": 0.72, "r²SCAN+rVV10": 0.64, "optB88-vdW": 0.91, "RPBE": 0.92, "range": "0.28 eV, 35% of their mean size (0.27 eV without RPBE)"}, "clean": {"r²SCAN+rVV10": -1.09, "optB88-vdW": -0.65, "RPBE": -0.15}}, "top_above_the_free_molecule_eV": {"covered": {"rev-vdW-DF2": -2.08, "r²SCAN+rVV10": -2.66, "optB88-vdW": -1.86, "RPBE": 1.06, "range": "3.72 eV, 194% of their mean size (0.80 eV without RPBE)", "signs": "differ, but only by RPBE's"}, "clean": {"rev-vdW-DF2": -5.05, "r²SCAN+rVV10": -5.79, "optB88-vdW": -4.82, "RPBE": -1.69}}, "rise_of_the_top_from_the_clean_face_eV": {"rev-vdW-DF2": 2.97, "r²SCAN+rVV10": 3.13, "optB88-vdW": 2.96, "RPBE": 2.75, "range": "0.38 eV, 13% of their mean size (0.17 eV without RPBE)", "signs": "agree"}, "entrance": "PET-MAD pressed the molecule through the layer onto the slab and lifted it off in several ways, and DFT relaxed only the highest point of the lowest one or two, with the height of its centre held and springs that keep its bonds from stretching far, which can raise it. A point whose layer then moved by over 0.8 Å is passed over, so the easiest way in may be lower. It lay 3.5 Å from the slab, and at -0.27 eV against the free molecule in rev-vdW-DF2. So no clear barrier over the gas was seen, but the potential may hide one further in.", "rates": {"about": "By transition-state theory, at kT/h over the highest in free energy of the top and the two sides, with no tunnelling, diffusion or count of equivalent paths. Where two fragments meet, a constant is per site, and is to be multiplied by both coverages. The adsorbate's atoms vibrate harmonically on a rigid slab, with imaginary modes and those under 50 cm⁻¹ raised to that, which understates the entropy of what is loosely bound. They leave out the layer's own vibrations and the entropy of its arrangements. The products apart have no energy here, so no rise to them is counted.", "°C": [200, 300, 400], "forward": {"rev-vdW-DF2_zero_point_change_to_the_top_eV": -0.17, "rev-vdW-DF2_prefactor_over_the_top_at_300_°C_per_s": "6.2e+12", "log10_rate_constant_per_s": {"rev-vdW-DF2": [6.9, 8.0, 8.7], "r²SCAN+rVV10": [7.7, 8.7, 9.3], "optB88-vdW": [4.9, 6.3, 7.3], "RPBE": [4.8, 6.2, 7.2], "range": [2.9, 2.5, 2.1], "range_without_RPBE": [2.8, 2.4, 2.0]}}, "from_the_gas": {"about": "Of an ideal gas that is trapped at every collision, and then either leaves or takes this step, on 15 sites a nm². It assumes a free way to where the path begins, which may be a ready hole in the layer, so the real chance may be orders of magnitude lower.", "collisions_per_site_and_s_at_10_Pa": [4700.0, 4300.0, 4000.0], "log10_chance_per_collision_if_the_way_in_is_free": {"rev-vdW-DF2": [0.0, 0.0, 0.0], "r²SCAN+rVV10": [0.0, 0.0, 0.0], "optB88-vdW": [0.0, 0.0, 0.0], "RPBE": [-16.1, -14.2, -12.9], "range": [16.1, 14.2, 12.9], "range_without_RPBE": [0.0, 0.0, 0.0]}}}, "in_rev-vdW-DF2": {"apart": {"Ru(EtCp)(dmpd)*": "Ru to 3 Ru; C to 1 Ru (×3); C to 2 Ru; Ru to a spectator's H (×2)", "H*": "H to 2 Ru"}, "along_the_path": {"before": {"eV_against_the_top_on_the_structures_mesh": -0.75, "parting_C16–H19_Å": 1.1, "bonded": "Ru to 3 Ru; C to 1 Ru (×3); C to 2 Ru; Ru to a spectator's H"}, "top": {"eV_against_the_top_on_the_structures_mesh": 0.0, "parting_C16–H19_Å": 1.57, "bonded": "Ru to 3 Ru; C to 1 Ru (×5); H to 1 Ru; Ru to a spectator's H"}, "after": {"eV_against_the_top_on_the_structures_mesh": -0.21, "parting_C16–H19_Å": 2.4, "bonded": "Ru to 3 Ru; C to 1 Ru (×5); H to 2 Ru; Ru to a spectator's H"}}, "at_the_top": {"bonds_to_the_slab_Å": {"Ru1–Ru(s)": [2.67, 2.68, 2.91], "C2–Ru(s)": [2.25], "C5–Ru(s)": [2.17], "C10–Ru(s)": [2.27], "C12–Ru(s)": [2.19], "C16–Ru(s)": [2.29], "H19–Ru(s)": [1.74]}, "own_bonds_Å": {"C2–C5": 1.44, "C5–C6": 1.5, "C5–C10": 1.43, "C10–C12": 1.46, "Ru1–C13": 2.19, "C12–C13": 1.47, "C12–C16": 1.44, "C20–C24": 1.54, "Ru1–C27": 2.4, "C24–C27": 1.49, "Ru1–C28": 2.3, "C27–C28": 1.41, "Ru1–C30": 2.21, "C28–C30": 1.44, "Ru1–C32": 2.22, "C30–C32": 1.42, "Ru1–C34": 2.31, "C27–C34": 1.44, "C32–C34": 1.43}, "bader_charge_e": -0.09, "bader_charges_e": {"Ru1": 0.45, "C2": -0.18, "C5": -0.07, "C6": 0.02, "C10": -0.1, "C12": -0.08, "C13": -0.11, "C16": -0.1, "C20": 0.03, "C24": 0.07, "C27": -0.05, "C28": -0.1, "C30": -0.09, "C32": -0.09, "C34": -0.12}, "work_function_eV": {"the_layer_alone": 5.53, "with_it": 4.04}, "wavenumbers_cm-1": "741i 24 52 66 80 85 110 111 123 143 159 179 190 207 218 223 258 275 307 320 330 340 345 351 353 412 421 439 476 532 538 556 603 621 638 699 717 776 791 796 807 826 831 844 879 880 886 898 919 960 967 989 992 996 1019 1026 1031 1034 1055 1061 1066 1093 1188 1195 1215 1240 1285 1293 1313 1320 1346 1350 1357 1376 1380 1396 1400 1404 1417 1427 1437 1446 1447 1452 1478 1534 2848 2866 2924 2942 2965 2967 2971 3008 3011 3013 3021 3022 3033 3051 3087 3094 3105 3124 3149", "to_the_nearest_spectators_Å": ["Ru1–H(l) 1.68", "H17–H(l) 1.92", "H35–H(l) 2.19"], "structure_Å": "Ru1 0.00 0.00 1.69; C2 -2.13 3.98 1.50; H3 -1.23 3.36 1.56; H4 -1.91 5.05 1.61; C5 -3.39 3.52 2.03; C6 -4.33 4.48 2.71; H7 -5.37 4.12 2.68; H8 -4.04 4.59 3.76; H9 -4.29 5.49 2.26; C10 -3.76 2.14 1.91; H11 -4.82 1.92 2.03; C12 -2.86 1.01 2.06; C13 -1.58 1.07 2.78; H14 -1.25 2.10 2.99; H15 -1.67 0.53 3.73; C16 -3.37 -0.30 1.77; H17 -4.44 -0.40 1.56; H18 -2.94 -1.13 2.33; H19 -2.68 -0.97 0.53; C20 1.98 -3.75 4.10; H21 3.01 -3.53 3.75; H22 1.86 -3.29 5.09; H23 1.88 -4.84 4.21; C24 0.94 -3.21 3.11; H25 1.11 -3.68 2.12; H26 -0.08 -3.50 3.42; C27 1.05 -1.73 2.99; C28 0.40 -0.78 3.82; H29 -0.38 -1.02 4.54; C30 0.99 0.51 3.61; H31 0.75 1.43 4.13; C32 1.99 0.37 2.60; H33 2.64 1.16 2.23; C34 2.01 -1.01 2.20; H35 2.71 -1.46 1.50; Ru(s) 0.24 0.53 -0.92; Ru(s) -2.27 0.63 -0.01; Ru(s) -0.92 -1.73 -0.14; Ru(s) -3.47 3.15 -0.11; H(l) 0.17 1.42 0.80; H(l) -5.21 -0.90 -0.12; H(l) 4.41 -1.87 0.19"}}, "notes": ["The two faces' tops are bound in unlike ways, so their difference includes a change of path.", "Where a top lies below the reactants or the products, the barrier is only the rise to the higher of those.", "In RPBE the reactant lies above the free molecule at this structure, so barriers and rates from that state mean little there."], "run_times": ["a search for a fragment's layers with the learned potential PET-MAD (140 atoms): 1,670 s on 16 vCPUs (AMD EPYC).", "anneals by molecular dynamics, and relaxations with a learned potential, and not DFT (120 atoms): 63 s on one shared H100.", "relaxations with a learned potential, and not DFT (120 atoms): 1 s on one shared H100.", "rev-vdW-DF2 relaxation of a slab in our DFT code, 4 runs (120 atoms): 158 to 213 s each on 16 vCPUs (AMD EPYC).", "rev-vdW-DF2 single point on a slab in our DFT code, with a search for lower electronic states, 4 runs (120 to 155 atoms): 68 to 911 s each on 16 vCPUs (AMD EPYC, Intel Xeon).", "a search for a fragment's poses with the learned potential PET-MAD (135 atoms): 2,777 s on 16 vCPUs (AMD EPYC).", "a search for a step's saddles with the learned potential PET-MAD, 4 runs (135 to 155 atoms): 726 to 1,655 s each on 16 vCPUs (AMD EPYC, Intel Xeon).", "a search for a fragment's poses among spectators with the learned potential PET-MAD (155 atoms): 1,692 s on 16 vCPUs (AMD EPYC).", "rev-vdW-DF2 search for a saddle and its ends in our DFT code, with the learned potential PET-MAD choosing the steps, 2 runs (155 atoms): 2,629 to 9,937 s each on 16 vCPUs (AMD EPYC, Intel Xeon).", "r²SCAN+rVV10 single point on a slab in our DFT code, with a search for lower electronic states, 2 runs (120 to 155 atoms): 395 to 568 s each on 16 vCPUs (AMD EPYC, Intel Xeon).", "optB88-vdW single point on a slab in our DFT code, with a search for lower electronic states, 2 runs (120 to 155 atoms): 85 to 128 s each on 16 vCPUs (AMD EPYC, Intel Xeon).", "RPBE single point on a slab in our DFT code, with a search for lower electronic states, 2 runs (120 to 155 atoms): 63 to 149 s each on 16 vCPUs (AMD EPYC, Intel Xeon).", "rev-vdW-DF2 force constants of an adsorbate by finite differences in our DFT code, 6 runs (155 atoms): 1,562 to 3,076 s each on 16 vCPUs (AMD EPYC, Intel Xeon)."]}